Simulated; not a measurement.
{"formula": "Ag11Sb3", "space_group": "Amm2", "property": "electric field gradients and quadrupole couplings", "method": {"name": "r²SCAN", "program": "dft", "known_error": "In our tests on 74 crystals, 83 quadrupole couplings of various elements lay typically 10% from the measured ones, and within 25% four times in five, though small ones can be far off."}, "notes": ["Spin–orbit coupling is left out, which can move the gradients at and beside Sb. In our tests it moved some heavy elements' by next to nothing, and Bi's in Bi₂Se₃ by over half."], "caution": "Some of these results are doubtful; see the notes after them.", "values": {"sites": null}, "structure": {"cell": {"a": 4.823, "b": 21.146, "c": 5.237}, "sites": [["Ag", "2a", 0, 0, 0], ["Ag", "4d", 0, 0.0719, 0.4821], ["Ag", "4d", 0, 0.2147, 0.4819], ["Ag", "4e", 0.5, 0.0729, 0.1693], ["Ag", "4e", 0.5, 0.1477, 0.6464], ["Ag", "4e", 0.5, 0.2157, 0.1535], ["Sb", "2b", 0.5, 0, 0.6514], ["Sb", "4d", 0, 0.1433, 0.9897]], "relaxed_in": "r²SCAN", "starting_structure": "a guess, made by putting other elements into another crystal's structure, and relaxing or resizing it with learned potentials"}, "ground_state": {"method": "r²SCAN", "program": "dft", "energy_above_hull_meV_per_atom": 39, "magnetic_order": "none"}, "notes_on_the_results": {"notes": ["The gradients are for atoms at rest. Vzz is the tensor's principal value of largest size, in 10²¹ V/m², and η its asymmetry. C_Q is the size of eQVzz/h, for ¹²¹Sb, which has spin 5/2 and Q = −543 mb (Stone, IAEA, INDC(NDS)-0833, 2021). A site's number counts its element's sites in the structure's order. None is given as a value, since a gradient at Sb didn't settle.", "The gradient at Sb1 didn't settle, since its Vzz of about +3.11 changes by 0.79 on a coarser mesh of k-points.", "At Sb2, Vzz = −5.32 along a and η = 0.90, so ¹²¹Sb has C_Q = 69.8 MHz and its highest NQR line at 18.8 MHz. A coarser mesh of k-points changes it by 5%.", "By Löwdin's projections, Sb2's p orbital along the axis of Vzz holds 1.36 electrons, and the two across it 1.30 each on average. These counts move charge from anions to cations, so they compare only between sites with like neighbours, and to about 0.03 electron. In our tests an imbalance of under 0.2 electron followed the gradient poorly.", "Vzz at other sites: Ag1 −1.18, Ag2 −1.27, Ag3 −2.25, Ag4 +1.45, Ag5 −1.40, Ag6 −1.37.", "At another element's site that isn't called unsure, a coarser mesh of k-points may change the gradient by up to a quarter, or by 0.04 × 10²¹ V/m² where it is small."]}, "run_times": {"this_property": ["r²SCAN single point with electric field gradients, 2 runs (14 atoms): 37 s (320 k-points) and 65 s (672 k-points) on 16 vCPUs (Intel Xeon).", "r²SCAN single point (14 atoms, 320 k-points): 57 s on 16 vCPUs (Intel Xeon).", "Together these used 42 vCPU-minutes."]}}